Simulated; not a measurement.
{"formula": "SrMo6Se4S4", "space_group": "P1", "property": "band gap", "method": {"name": "HSE06, without phonons or spin–orbit coupling", "program": "dft", "known_error": "In our tests HSE06 closed several narrow gaps, of up to 0.3 eV, and an optical one of 0.75 eV. A zero can also be false where the real crystal has a lower symmetry."}, "notes": ["The calculation keeps the crystal's symmetry, so it could miss a gap that needs orbitals or charges to order, or atoms to pair."], "caution": "The crystal's structure or ground state is in some doubt; see the notes after the results.", "structure": {"cell": {"a": 6.798, "b": 6.747, "c": 6.751, "alpha": 91.43, "beta": 89.99, "gamma": 91.03}, "sites": [["Sr", "1a", 0, 0, 0], ["Mo", "1a", 0.2516, 0.4013, 0.4433], ["Mo", "1a", 0.4427, 0.546, 0.7541], ["Mo", "1a", 0.4653, 0.7489, 0.4205], ["Mo", "1a", 0.5783, 0.2229, 0.5799], ["Mo", "1a", 0.599, 0.4277, 0.2478], ["Mo", "1a", 0.7824, 0.5723, 0.5609], ["Se", "1a", 0.1436, 0.733, 0.6195], ["Se", "1a", 0.2715, 0.5961, 0.1217], ["Se", "1a", 0.3931, 0.1007, 0.252], ["Se", "1a", 0.7672, 0.3757, 0.8806], ["S", "1a", 0.2687, 0.2238, 0.7422], ["S", "1a", 0.639, 0.8632, 0.7285], ["S", "1a", 0.7754, 0.7454, 0.2582], ["S", "1a", 0.888, 0.2612, 0.3891]], "relaxed_in": "r²SCAN", "starting_structure": "a guess, made by putting other elements into another crystal's structure, and relaxing or resizing it with learned potentials"}, "values": {"band_gap_eV": 0.0}, "ground_state": {"method": "r²SCAN", "program": "dft", "energy_above_hull_meV_per_atom": 0, "band_gap_eV": 0.0, "magnetic_order": "none"}, "notes_on_the_results": {"notes": ["The bands touch, cross or nearly do, so any gap is under 0.05 eV.", "The band edges aren't followed once the gap has closed, so how far the bands overlap or have crossed is unknown.", "The remaining notes are on the crystal's structure and ground state.", "The ground state's bands, in r²SCAN, touch or overlap only slightly, and that functional can close a real gap."]}, "run_times": {"this_property": ["HSE06 single point with band energies, 6 runs (15 atoms, 48 k-points): from 58 s (bands at 7 k-points) to 71 s (bands at 15 k-points) on 16 vCPUs (AMD EPYC), summing to 6.5 min.", "HSE06 single point (15 atoms, 48 k-points): 28 s on 16 vCPUs (AMD EPYC).", "Together these used 1.8 vCPU-hours."]}}